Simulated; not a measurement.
{"fragment": "PH2", "formula": "PH2", "face": "NiSi₂(111)", "about": "Part of a network of reactions for the thermal atomic layer deposition of NiSi2 on itself. The slab was cut from the crystal at rev-vdW-DF2's lattice (a = 5.437 Å), and is 10.9 Å thick, with its lowest 50% of atoms held and Si outermost. In rev-vdW-DF2 it had the lowest surface energy of 18 endings of 9 low-index faces that aren't polar, each in its smallest cell, at chemical potentials midway between those of the film's equilibria with its two neighbouring solids. In rev-vdW-DF2's tests of this slab with Cl, CO and an adatom, a finer k-mesh than the energies' moved an energy of adsorption by up to 0.02 eV (2.5%), a wider cell (where the site was the same) by 0.009 eV (1.1%), and more held layers by 0.01 eV (1.2%), where the percentages are of those energies' mean size.", "method": "Plane-wave PAW DFT. rev-vdW-DF2 made the structures and vibrations, from starts that learned potentials proposed, and r²SCAN+rVV10, optB88-vdW and RPBE are single points on those structures. optB88-vdW is close kin to rev-vdW-DF2, so their agreement shows little, and RPBE has no dispersion, so it binds large fragments too weakly. A star marks what is adsorbed. Each fragment is alone in its cell on a clean face, where a film that grows is crowded and rough. Energies are electronic, with no zero-point energy unless they say so. The slab is Ni36Si72, with its lowest 54 atoms held, in a cell of 1.15 nm² by 27.5 Å, with a dipole correction. Its k-mesh is 2×2 shifted for structures and 3×3 shifted for energies, which are extrapolated from a Gaussian smearing of 0.2 eV. Each energy had a search for lower electronic states. rev-vdW-DF2's also tested for a magnet, and the other methods have spin only where it found one. Free molecules and solids were relaxed in rev-vdW-DF2 too, in cells and meshes of their own, and each method has one cutoff for them and the slab. Atoms count as bonded within 1.22 times the sum of their covalent radii plus 0.1 Å, and hollows of different stacking aren't told apart. Wavenumbers are with the slab held still, so by the reduced mass the stretch of a bond to one of its atoms is too low, by up to about half where that atom is much the lighter.", "search": "The learned potential PET-MAD relaxed 32 starts, which were made by docking it at random sites. It then tried 16 changes to the lowest. Another learned potential relaxed 96 more starts. DFT relaxed 3 of the proposed structures.", "known_errors": ["Against 9 binding energies of H, O and small molecules on Ru, Rh and Ir, derived from measurements, the mean absolute error was 0.33 eV (29% of the mean size) in rev-vdW-DF2, 0.49 (43%) in r²SCAN+rVV10, 0.33 (29%) in optB88-vdW and 0.29 (25%) in RPBE. In rev-vdW-DF2, all of them were too strong. RPBE's error is mostly that of NH₃ and two alkanes, which it binds too weakly or not at all. In rev-vdW-DF2, 7 differences between them of over 0.2 eV (0.61 on average) were 25% off, and 100% had the right sign. So rev-vdW-DF2 missed our pass mark (0.2 eV and 25%, with differences under 50% off and 85% right in sign). Trends between faces are barely tested. No measured case had a halogen, a precursor or a large ligand, or was on Mo or a compound.", "A random 75 early fragments were searched again, about three times as hard and from another seed. In rev-vdW-DF2 that found a state over 0.1 eV lower (3% of a mean formation energy) in 6 of them, by at most 0.8 eV. The larger ones among them had had about 50 to 65 starts on PET-MAD, where later ones have 112."], "formation_energy_eV": {"reaction": "PH3(g) → PH2* + 0.5 H2(g)", "rev-vdW-DF2": -0.76, "r²SCAN+rVV10": -0.86, "optB88-vdW": -0.79, "RPBE": -0.39, "range": "0.47 eV, 67% of their mean size (0.10 eV without RPBE)", "signs": "agree"}, "in_rev-vdW-DF2": {"bonded": "P to 1 Si", "bonds_to_the_slab_Å": {"P1–Si(s)": [2.28]}, "own_bonds_Å": {"P1–H2": 1.44, "P1–H3": 1.44}, "bader_charge_e": -0.39, "bader_charges_e": {"P1": 0.47, "H2": -0.43, "H3": -0.43}, "work_function_eV": {"clean": 4.74, "with_it": 4.73}, "largest_move_of_a_slab_atom_Å": 0.05, "wavenumbers_cm-1": "59 60 201 281 589 636 1037 2263 2276", "poses_and_their_eV_above_it_on_the_structures_mesh": [["P to 1 Si", 0.0], ["P to 1 Ni and 1 Si", 0.5]], "structure_Å": "P1 0.00 0.00 2.26; H2 0.30 1.38 2.51; H3 1.34 -0.43 2.52; Si(s) 0.30 0.16 0.01"}, "run_times": ["a search for a fragment's poses with the learned potential PET-MAD (111 atoms): 202 s on 16 vCPUs (AMD EPYC).", "relaxations with a learned potential, and not DFT (111 atoms): 10 s on one shared H100.", "rev-vdW-DF2 relaxation of a slab, 4 runs (108 to 111 atoms): 33 to 177 s each on 16 vCPUs (AMD EPYC, Intel Xeon).", "rev-vdW-DF2 single point on a slab, with a search for lower electronic states, 3 runs (108 to 111 atoms): 26 to 404 s each on 16 vCPUs (AMD EPYC, Intel Xeon).", "r²SCAN+rVV10 single point on a slab, with a search for lower electronic states, 2 runs (108 to 111 atoms): 128 to 137 s each on 16 vCPUs (AMD EPYC).", "optB88-vdW single point on a slab, with a search for lower electronic states, 2 runs (108 to 111 atoms): 45 to 47 s each on 16 vCPUs (AMD EPYC).", "RPBE single point on a slab, with a search for lower electronic states, 2 runs (108 to 111 atoms): 37 to 45 s each on 16 vCPUs (AMD EPYC).", "rev-vdW-DF2 force constants of an adsorbate by finite differences in the DFT code (111 atoms): 241 s on 16 vCPUs (AMD EPYC)."]}